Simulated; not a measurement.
{"formula": "KCu4AsS4", "space_group": "P2_1", "property": "elastic stiffness", "method": {"name": "r²SCAN, from the stresses under strains of about 1% with the atoms relaxed, at 0 K", "program": "dft", "known_error": "In our tests of r²SCAN on semiconductors and insulators without moments, the bulk modulus was typically 6% from the measured one (167 crystals), and the shear modulus 4%, mostly too high (57)."}, "notes": ["The constants are the independent ones, in Voigt's notation, with x along a and y in the plane of a and b.", "The first three moduli are a polycrystal's, as Hill's means of Reuss's and Voigt's bounds, and they give the sound speeds and the Debye temperature. The hydrostatic bulk modulus is a single crystal's, in the limit of zero pressure. The minimum conductivity is Cahill's estimate of what vibrations alone would carry in the same solid fully disordered, at high temperature, and isn't the crystal's.", "An elastically stable crystal can still have unstable vibrations.", "The remaining notes are on the crystal's structure and ground state.", "r²SCAN puts Cu's and Ag's filled d levels too high, so such a compound's gap is typically 0.6 to 1.1 eV too narrow, and can close."], "values": {"bulk_modulus_GPa": 46.7, "shear_modulus_GPa": 20.8, "young_modulus_GPa": 54.4, "poisson_ratio": 0.31, "elastically_stable": true, "elastic_constants_GPa": {"C11": 78.3, "C12": 32.6, "C13": 36.4, "C22": 73.2, "C23": 32.5, "C33": 75.7, "C44": 24.0, "C55": 22.4, "C66": 18.9, "C15": 9.0, "C25": 5.3, "C35": 6.6, "C46": 6.3}, "density_g_per_cm3": 4.26, "hydrostatic_bulk_modulus_GPa": 45.5, "bulk_modulus_bounds_GPa": [45.5, 47.8], "shear_modulus_bounds_GPa": [20.2, 21.4], "universal_anisotropy_index": 0.35, "bulk_over_shear_modulus": 2.24, "young_moduli_along_x_y_z_GPa": [54.7, 54.5, 53.6], "linear_compressibilities_along_x_y_z_per_TPa": [6.98, 7.91, 7.05], "longitudinal_sound_speed_km_per_s": 4.18, "transverse_sound_speed_km_per_s": 2.21, "mean_sound_speed_km_per_s": 2.47, "debye_temperature_K": 274, "minimum_lattice_thermal_conductivity_W_per_m_K": 0.66}, "structure": {"cell": {"a": 6.498, "b": 6.388, "c": 9.571, "beta": 102.97}, "sites": [["K", "2a", 0.1749, 0, 0.1363], ["Cu", "2a", 0.1347, 0.4907, 0.3889], ["Cu", "2a", 0.2065, 0.143, 0.5462], ["Cu", "2a", 0.4242, 0.1156, 0.8739], ["Cu", "2a", 0.48, 0.8543, 0.514], ["As", "2a", 0.3014, 0.6392, 0.7474], ["S", "2a", 0.0375, 0.4421, 0.6017], ["S", "2a", 0.1138, 0.9059, 0.8082], ["S", "2a", 0.3438, 0.4379, 0.9481], ["S", "2a", 0.4391, 0.622, 0.341]], "relaxed_in": "r²SCAN", "starting_structure": "a measured one from the Crystallography Open Database"}, "ground_state": {"method": "r²SCAN", "program": "dft", "energy_above_hull_meV_per_atom": 21, "magnetic_order": "none"}, "run_times": {"this_property": ["r²SCAN relaxation in a fixed cell for the elastic constants, 8 runs (20 atoms, 48 k-points): from 71 s (6 steps) to 4.1 min (5 steps) on 4 vCPUs, summing to 18 min.", "r²SCAN relaxation in a fixed cell for the elastic constants (20 atoms, 48 k-points, 5 steps): 35 s on 16 vCPUs (AMD EPYC).", "Together these used 82 vCPU-minutes."]}}